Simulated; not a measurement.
{"formula": "Ba8RhPt2Ag", "space_group": "P2/m", "property": "orbital make-up of the electronic states", "method": {"name": "r²SCAN, with Löwdin's projections of the states", "program": "our DFT code", "known_error": "In our tests on 61 crystals, our DFT code and VASP agreed within 0.05 eV on a centre and 1 point on a share nine times in ten, but another choice of orbitals often changes a share by 10 to 60% of itself, and typically moves a centre by 0.1 eV, or by 0.3 for an early metal's d and 0.7 for a metal's p."}, "notes": ["Our DFT code projects the states on free atoms' orbitals, made orthogonal by Löwdin's method, and our own script averages over energy, so counts and shares are approximate.", "A shell's centre is the mean energy of the middle 80% of its filled states, over all its element's atoms, and its marks are the means around their 10% and 90% points. Its count includes its share of the bonds, so a formally empty shell has one too.", "Energies are from the Fermi level, and states are counted down to −12 eV, or −17 for Ba 5p. A shell may have gaps between its marks, so its centre is a mean and needn't be a level. Weight in a distant band can pull a mark far out, and the centre too.", "Densities of states are of both spins, and are converged to about 5%, except beside narrow peaks and in dips. Those at the Fermi level are averaged over about 0.1 eV, so beside a steep edge they take in its tail.", "The rest of the states lies in shells that aren't named, such as most elements' outer s, or in no orbital, as between the atoms. Most metals' empty p shells aren't projected on, so their neighbours' counts and shares take in part of that weight.", "The empty d shell of Ba is projected on for the shares, and not for the counts.", "The d shell of Ba is wide enough to take in part of the neighbours' states, so its weight at the Fermi level can be too high.", "These states are calculated without spin–orbit coupling, which would split Ba 5p and Pt 5d."], "structure": {"cell": {"a": 7.547, "b": 9.357, "c": 7.605, "beta": 90.74}, "sites": [["Ba", "2m", 0.28, 0, 0.6944], ["Ba", "2n", 0.3004, 0.5, 0.6741], ["Ba", "4o", 0.2165, 0.2321, 0.1909], ["Rh", "1a", 0, 0, 0], ["Pt", "2l", 0.5, 0.245, 0.5], ["Ag", "1b", 0, 0.5, 0]], "relaxed_in": "r²SCAN", "starting_structure": "a calculated one from the Alexandria database"}, "values": {"filled_shells": {"Ba 5p": {"electrons_per_atom": 6.0, "centre_eV": -14.16, "lower_mark_eV": -14.4, "upper_mark_eV": -13.9}, "Rh 4d": {"electrons_per_atom": 9.1, "centre_eV": -1.64, "lower_mark_eV": -1.8, "upper_mark_eV": -1.4}, "Pt 5d": {"electrons_per_atom": 9.5, "centre_eV": -2.88, "lower_mark_eV": -3.1, "upper_mark_eV": -2.7}, "Ag 4d": {"electrons_per_atom": 9.9, "centre_eV": -5.17, "lower_mark_eV": -5.2, "upper_mark_eV": -5.1}}, "states_at_the_fermi_level_per_eV_per_atom": 0.35, "mean_states_per_eV_per_atom_in_ranges_from_the_fermi_level": {"−1.5 to 0 eV": 0.63, "−0.3 to 0 eV": 0.43, "0 to 0.3 eV": 0.41, "0 to 1.5 eV": 1.19}, "shares_at_the_fermi_level_percent": {"Ba 5d": 63, "Rh 4d": 2, "Pt 5d": 2, "the rest": 33}, "states_at_the_fermi_level_per_eV_per_atom_of_its_element": {"Ba 5d": 0.33, "Rh 4d": 0.081, "Pt 5d": 0.035, "Ag 4d": 0.007}}, "ground_state": {"method": "r²SCAN", "program": "our DFT code", "energy_above_hull_meV_per_atom": 18, "magnetic_order": "none"}, "notes_on_the_results": {"notes": ["Within 1.5 eV of the Fermi level the density of states, per eV and atom and averaged over about 0.1 eV, is highest (2.01) at the lower end of that range. Within 1.5 eV of the Fermi level it is lowest (0.025) at −1.05 eV."]}, "run_times": {"this_property": ["Our DFT code, r²SCAN single point with density of states, 2 runs (12 atoms, 100 k-points, 567-point k-mesh for the density of states): 62 to 81 s each on 16 vCPUs (AMD EPYC).", "Of these, the runs added for the analysis of the shells (methods run: r²SCAN) used 17 vCPU-minutes.", "Of these, the runs added for the analysis of the Fermi level (methods run: r²SCAN) used 22 vCPU-minutes.", "A calculation may also rest on runs that weren't added for it."]}}